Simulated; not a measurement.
{"formula": "Sr2Rh12Si7", "space_group": "P-6", "property": "Bader charges", "method": {"name": "r²SCAN, with Bader's analysis of the density", "program": "our DFT code", "known_error": "In our tests on over 100 crystals, our DFT code's and VASP's mean charges of an element differed by 0.01 e in the median, and by about 0.3 e at most, in perchlorates, where our DFT code's match a calculation with all the electrons."}, "notes": ["Sites are numbered by element in the order of the structure's list, and are given only where an element's atoms differ by 0.05 e or more.", "A Bader charge is not an oxidation state: in a salt it's usually smaller, and in an alloy it also counts how the atoms share the space.", "Our own script averages the atoms' charges, and gives any maximum of the density on a bond between two like atoms of a non-metal or metalloid to those atoms.", "Electrons between the atoms, as in an electride, count as an atom's unless the density has a maximum there."], "values": {"mean_charges_e": {"Sr": 1.35, "Rh": -0.69, "Si": 0.8}, "charges_of_unlike_sites_e": {"Rh1": -0.74, "Rh2": -0.96, "Rh3": -0.7, "Rh4": -0.38, "Si1": 1.12, "Si2": 0.76, "Si3": 0.75}, "mean_basin_volumes_Å3": {"Sr": 15.8, "Rh": 17.3, "Si": 11.1}}, "structure": {"cell": {"a": 9.698, "c": 3.885}, "sites": [["Sr", "1a", 0, 0, 0], ["Sr", "1d", "1/3", "2/3", 0.5], ["Rh", "3j", 0.1047, 0.3969, 0], ["Rh", "3j", 0.3935, 0.2105, 0], ["Rh", "3k", 0.0513, 0.7705, 0.5], ["Rh", "3k", 0.5442, 0.1096, 0.5], ["Si", "1e", "2/3", "1/3", 0], ["Si", "3j", 0.0632, 0.6236, 0], ["Si", "3k", 0.275, 0.0412, 0.5]], "relaxed_in": "r²SCAN", "starting_structure": "a calculated one from the Alexandria database"}, "ground_state": {"method": "r²SCAN", "program": "our DFT code", "energy_above_hull_meV_per_atom": 0, "magnetic_order": "none"}, "run_times": {"this_property": ["Our DFT code, r²SCAN single point with Bader charges (21 atoms, 325 k-points): 35 s on 16 vCPUs (AMD EPYC)."]}}